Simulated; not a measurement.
{"formula": "RbIO4", "space_group": "I4_1/a", "property": "refractive index and optical absorption", "method": {"name": "r²SCAN by independent particles, moved to HSE06's gap, without excitons, local fields, phonons or spin–orbit coupling", "program": "dft", "known_error": "In our tests on 54 crystals with direct gaps over 1.2 eV, it missed the refractive index measured below the gap by 3% on average, while Abbe numbers were about a quarter too high, and absorption near the edge was often only half the measured."}, "notes": ["If p, d or f levels of I form a band edge, spin–orbit coupling mixes them, which can brighten a weak or forbidden transition, though not one that parity forbids, and can shrink the spread between polarisations.", "The remaining notes are on the crystal's structure and ground state.", "The gap in r²SCAN is typically 20 to 30% too narrow, by our tests."], "values": {"refractive_index_at_long_wavelengths": 1.69, "electronic_permittivity": 2.85, "refractive_index_at_589_nm": 1.72, "refractive_index_at_589_nm_by_polarisation": {"across c": 1.72, "along c": 1.71}, "birefringence_at_long_wavelengths": 0.006, "birefringence_at_589_nm": 0.005, "abbe_number": 34, "onset_of_direct_absorption_at_1_per_μm_eV": 4.8, "onset_above_band_gap_eV": 0.23, "onset_of_direct_absorption_at_10_per_μm_eV": 5.17, "direct_absorption_at_589_nm_per_μm": 0, "efficiency_of_an_ideal_solar_cell_0.5_μm_thick_by_direct_absorption_percent": 0.0}, "structure": {"origin_choice": 2, "cell": {"a": 5.954, "c": 12.894}, "sites": [["Rb", "4a", 0, 0.25, 0.125], ["I", "4b", 0, 0.25, 0.625], ["O", "16f", 0.1263, 0.0386, 0.7027]], "relaxed_in": "r²SCAN", "starting_structure": "a measured one from the Crystallography Open Database"}, "measured": ["The measured refractive index is 1.621, for light polarised along c, by grain immersion in white light, on a powder (Swanson et al., NBS Monograph 25, Section 2, 1963).", "The measured refractive index is 1.603, for light polarised in the basal plane, by grain immersion in white light, on a powder (Swanson et al., NBS Monograph 25, Section 2, 1963).", "An index that is measured with visible or near-infrared light lies above its long-wavelength limit, and the more so the nearer the light is to the gap."], "ground_state": {"method": "r²SCAN", "program": "dft", "energy_above_hull_meV_per_atom": 93, "magnetic_order": "none"}, "notes_on_the_results": {"notes": ["Every transition is moved up by 1.30 eV, which makes the least direct gap 4.58 eV, as in HSE06. That is also its band gap, to within 0.02 eV.", "The transition across r²SCAN's least direct gap, at Γ, is weak: its Kane energy 2|p|²/m is 0.20 eV, as a mean over polarisations (0.31 across c and 0.00 along c). That is summed over the 2 transitions within about 0.03 eV of the lowest. The first transition at that point whose mean Kane energy is 1 eV or more lies 0.35 eV higher.", "Some polarisation reaches 1 per μm at 4.70 eV, and at 4.89 eV all of them do, a spread of 0.19 eV. By axis, it is first reached at 4.70 eV across c and 4.89 eV along c.", "Up to 12 eV, the mean ε₂, smoothed, has peaks of 2.3 at 5.9 eV, 1.6 at 6.9 eV and 5.9 at 9.8 eV.", "The onsets share the error of HSE06's gap. In our tests on crystals other than halides to which it gave 4 to 6 eV, HSE06 missed 14 measured band gaps by 0.4 eV on average, nearly always too narrow, and 28 edges of absorption by as much, either way."]}, "run_times": {"this_property": ["HSE06 single point with band energies (12 atoms, 32 k-points, bands at 3 k-points): 19 s on 16 vCPUs (AMD EPYC).", "r²SCAN single point with independent-particle optics, 2 runs (12 atoms, 75 k-points): 13 s (1 k-point for the optics, 22 empty bands) and 99 s (45 empty bands) on 4 vCPUs (AMD EPYC).", "Together these used 13 vCPU-minutes."]}}